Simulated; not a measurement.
{"fragment": "BH2", "formula": "BH2", "covered_by": "B*, 18 in the cell, or 16.2 a nm²", "face": "Mo(321)", "about": "Part of a network of reactions for the thermal atomic layer deposition of Mo on itself. The slab was cut from the crystal at rev-vdW-DF2's lattice (a = 3.149 Å), and is 8.2 Å thick, with its lowest 45% of atoms held. It has narrow (110) terraces, between close-packed steps. In rev-vdW-DF2's tests of this slab with Cl, CO and an adatom, a finer k-mesh than the energies' moved an energy of adsorption by up to 0.02 eV (0.9%), a wider cell (where the site was the same) by 0.010 eV (0.5%), and more held layers by 0.007 eV (0.4%), where the percentages are of those energies' mean size.", "method": "Plane-wave PAW DFT in our DFT code. rev-vdW-DF2 made the structures and vibrations, from starts that learned potentials proposed, and r²SCAN+rVV10, optB88-vdW and RPBE are single points on those structures. optB88-vdW is close kin to rev-vdW-DF2, so their agreement shows little. RPBE has no dispersion, so it binds large fragments too weakly, to the slab and to each other. A star marks what is adsorbed. Energies are electronic, with no zero-point energy unless they say so. PET-MAD ran with D3 dispersion. The slab is Mo66, with its lowest 30 atoms held, in a cell of 1.11 nm² by 25 Å, with a dipole correction. Its k-mesh is 2×2 shifted for structures and 3×3 for energies, which are extrapolated from a Gaussian smearing of 0.2 eV. Each energy had a search for lower electronic states. rev-vdW-DF2's also tested for a magnet, and the other methods have spin only where it found one. In a bond or a structure the slab's atoms are marked (s) and the layer's (l), and z is from the slab's highest atom under the layer alone. Atoms count as bonded within 1.22 times the sum of their covalent radii plus 0.1 Å, and hollows of different stacking aren't told apart. Wavenumbers are with the slab held still, so by the reduced mass the stretch of a bond to one of its atoms is too low, by up to about half where that atom is much the lighter. The layer is held still too, so the stretch of a heavy atom's bond to one of its light atoms can be several times too low. The layer serves as the surface. Its atoms stay near their places in the lowest arrangement found in which all touch the slab, and none of the slab's moves by over about 1.8 Å. Each energy is taken against that layer alone. Whatever the equation names is added to the whole layer. Whether such a layer would form, or last at a process's temperature, isn't tested here.", "the_layer_alone_in_rev-vdW-DF2": {"copies_by_their_bonds": {"B to 3 Mo": 10, "B to 4 Mo": 6, "B to 5 Mo": 2}, "contacts_of_bonding_length_between_copies": {"B–B": 26}, "it_rebuilds_the_face": "It moves atoms of the slab by up to about 1.2 Å."}, "known_errors": ["Against 9 binding energies of H, O and small molecules on Ru, Rh and Ir, derived from measurements, the mean absolute error was 0.33 eV (29% of the mean size) in rev-vdW-DF2, 0.49 (43%) in r²SCAN+rVV10, 0.33 (29%) in optB88-vdW and 0.29 (25%) in RPBE. In rev-vdW-DF2, all of them were too strong. RPBE's error is mostly that of NH₃ and two alkanes, which it binds too weakly or not at all. In rev-vdW-DF2, 7 differences between them of over 0.2 eV (0.61 on average) were 25% off, and 100% had the right sign. So rev-vdW-DF2 missed our pass mark (0.2 eV and 25%, with differences under 50% off and 85% right in sign). Trends between faces are barely tested. No measured case had a halogen, a precursor or a large ligand, or was on Mo or a compound.", "That check is of clean faces. Among spectators only two values were checked, water's binding among O on Ru and CO's barrier to burning among O on Rh (with 0.44 of a layer, against the measured 0.5), and the mean absolute error was 0.18 eV (20% of the mean size) in rev-vdW-DF2, 0.33 (37%) in r²SCAN+rVV10, 0.18 (21%) in optB88-vdW and 0.27 (30%) in RPBE. These are too few for a pass.", "A lower arrangement may exist. A fragment that is no step's reactant has seldom had such a start.", "Of 161 random states and tops on covered faces, a search twice as long from another seed found one lower by over 0.1 eV for 29 (18%), by 1.12 eV at most, and only a higher one for 25. It found one for 1 of the 2 that had none.", "In 14 random cases with no spin in the narrower cells, VASP's r²SCAN+rVV10 gave the saddles' heights over their two ends within 0.008 eV of this program's on average (1.0% of their mean size), and 0.04 eV at worst."], "search": "The learned potential PET-MAD relaxed 32 starts, and then 16 changes to the lowest. Another learned potential relaxed the lowest again, with more starts. DFT relaxed 5 of the proposed structures.", "reaction": "BH3(g) → BH2* + 0.5 H2(g)", "its_energy_eV": {"covered": {"rev-vdW-DF2": -2.2, "r²SCAN+rVV10": -2.3, "optB88-vdW": -1.95, "RPBE": -1.72, "range": "0.58 eV, 28% of their mean size (0.35 eV without RPBE)", "signs": "agree"}, "clean": {"rev-vdW-DF2": -2.75, "r²SCAN+rVV10": -2.96, "optB88-vdW": -2.54, "RPBE": -2.3}}, "rise_from_the_clean_face_eV": {"rev-vdW-DF2": 0.55, "r²SCAN+rVV10": 0.66, "optB88-vdW": 0.58, "RPBE": 0.58, "range": "0.11 eV, 19% of their mean size (0.11 eV without RPBE)", "signs": "agree"}, "in_rev-vdW-DF2": {"bonded": "B to 1 B and 4 Mo; H to 2 Mo", "bonded_on_the_clean_face": "B to 4 Mo; H to 1 Mo (×2)", "bonds_to_the_slab_Å": {"B1–B(l)": [1.87], "B1–Mo(s)": [2.29, 2.35, 2.5, 2.77], "H3–Mo(s)": [1.93, 2.12]}, "own_bonds_Å": {"B1–H2": 1.21, "B1–H3": 1.36}, "bader_charge_e": -0.52, "bader_charges_e": {"B1": 0.45, "H2": -0.51, "H3": -0.46}, "work_function_eV": {"the_layer_alone": 5.0, "with_it": 5.0}, "wavenumbers_cm-1": "259 409 451 546 566 875 1265 1479 2498", "structure_Å": "B1 0.00 0.00 0.58; H2 -0.36 0.15 1.73; H3 1.22 -0.60 0.71; Mo(s) -0.91 0.30 -1.50; Mo(s) 0.86 -1.59 -1.14; Mo(s) -0.10 2.58 -0.43; Mo(s) 1.97 0.73 -0.45; B(l) -1.26 -1.26 0.04"}, "run_times": ["a search for a fragment's layers with the learned potential PET-MAD (92 atoms): 2,033 s on 16 vCPUs (AMD EPYC).", "anneals by molecular dynamics, and relaxations with a learned potential, and not DFT (84 atoms): 122 s on one shared H100.", "relaxations with a learned potential, and not DFT, 2 runs (84 to 87 atoms): 2 to 13 s each on one shared H100.", "rev-vdW-DF2 relaxation of a slab in our DFT code, 9 runs (84 to 87 atoms): 94 to 382 s each on 16 vCPUs (AMD EPYC, Intel Xeon).", "rev-vdW-DF2 single point on a slab in our DFT code, with a search for lower electronic states, 5 runs (84 to 87 atoms): 40 to 540 s each on 16 vCPUs (AMD EPYC, Intel Xeon).", "a search for a fragment's poses with the learned potential PET-MAD (87 atoms): 148 s on 16 vCPUs (AMD EPYC).", "r²SCAN+rVV10 single point on a slab in our DFT code, with a search for lower electronic states, 2 runs (84 to 87 atoms): 192 to 202 s each on 16 vCPUs (AMD EPYC).", "optB88-vdW single point on a slab in our DFT code, with a search for lower electronic states, 2 runs (84 to 87 atoms): 81 to 105 s each on 16 vCPUs (Intel Xeon).", "RPBE single point on a slab in our DFT code, with a search for lower electronic states, 2 runs (84 to 87 atoms): 47 to 61 s each on 16 vCPUs (AMD EPYC, Intel Xeon).", "rev-vdW-DF2 force constants of an adsorbate by finite differences in our DFT code (87 atoms): 283 s on 16 vCPUs (AMD EPYC)."]}